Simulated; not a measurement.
{"film": "amorphous In₂O₃", "defect": "an oxygen vacancy", "method": "Plane-wave PAW DFT in VASP 6.6.1, with the potentials In_d, Ga_d_GW, Zn, O and H, at 450 eV, in a periodic amorphous cell of about 72 metal atoms, made self-consistent at the one k-point (¼, ¼, ¼). Each run begins with a rough one in PBEsol, which in a charged cell gives a BRMIX warning, as it starts from neutral atoms. Every run is a single point at a structure that r²SCAN relaxed in our DFT code, in a cell that a learned potential had quenched. A defect's structure is a minimum from a search about one site. It needn't be the lowest there, nor its charge the stable one. The cell has one defect for about 100 O, and a uniform background cancels any charge. Its O are matched to the perfect film's by the least movement, which also names any vacant site, and a distance from the defect is from the nearest of that site and its H. The O K edge is the absorption of X-rays by one O's 1s electron, in the dipole approximation, as the mean of three polarisations. The cell is made self-consistent, without spin, with a whole 1s electron or half of one taken from that O and from the cell, in the meta-GGA r²SCAN or LAK. With that density held, the empty levels are found at four special k-points. A line's energy is its level, plus the cost in total energy of the whole hole in the same functional, plus one constant for each method, which puts crystalline ZnO's highest peak at 537.6 eV, the median of seven published spectra, which span 1.1 eV. Lines are Gaussians, 1 eV wide at half height, and there are no vibrations or excitations of a second electron. Everything is for 528 to 548 eV. The edge is where the cross-section first reaches 0.25 Mb, the mean energy is weighted by it, and a peak is a maximum that stands out by 3% of the highest. An initial-state shift is the depth of r²SCAN's 1s level with no hole, less the mean in the perfect cell. For that, the levels of the half of the atoms that lie furthest from the defect are aligned with the perfect cell's. The O is the hydroxyl's, or at a vacancy the one within 4 Å whose level the vacancy changes most, up or down. It's compared with the O at the same site of the perfect film. A film's spectrum would be the mean over all its O. The initial-state shifts aren't corrected for the charged defect's periodic images or background. In, Ga and Zn count as bonded to O within 2.65, 2.35 and 2.5 Å, and to H within 2.45, 2.2 and 2.25, and H to O within 1.3.", "film's_making": "The film is modelled by 7 cubic, periodic and stoichiometric cells of 180 atoms, with no surface and no hydrogen of their own. A learned potential cooled each from a melt, at 30 K/ps from 1,900 to 700 K, at no pressure. Most compositions were cooled more slowly, but those like this one then tend to crystallise. 5 more of this film's cells were dropped for beginning to crystallise. r²SCAN relaxed the cells to zero pressure, though a cube keeps a shear stress of about 1 GPa, and aged them: it put a vacancy (neutral, and +2) or a proton at each O, or a hydride beside each metal atom, relaxed, undid that and relaxed again, and kept any form that was over 0.04 eV lower with no O–O or metal–metal bond. A wider search can still find lower ones. A sputtered or ALD film isn't made so, and its structure may differ.", "known_errors": "At three sites in r²SCAN with a whole hole, a 3×3×3 mesh in place of the four k-points changed the cross-section by 1% on average, and moved the edge and peaks by at most 0.1 eV, though a faint peak can come or go. No larger cell was tried, and no second code has repeated a spectrum.", "lab_check": "Six measured peaks of crystalline β-Ga₂O₃, In₂O₃ and Mg(OH)₂ were compared with our nearest ones. On the scale that we had fixed beforehand, from the highest peaks of ZnO and MgO, r²SCAN's with a whole hole were 1.0 eV off on average, or 30% of the peaks' spacing, which misses our bar of 15%. That matched different peaks of MgO, so after seeing the spectra we set the scale here on ZnO alone. On it the miss is 0.5 eV (15%) with a whole hole in either functional, which is no fresh test. Half a hole does as well on the oxides, but gives no separate first peak in the hydroxide. The heights weren't checked, and we found no measured spectrum of a film like these or of a defect.", "series": "O K edges: oxygen vacancies in amorphous In₂O₃", "cell": {"name": "cell 3, site 165", "atoms_with_no_defect": "In72 O108", "side_Å": 13.46, "film's_density_g/cm³": 6.77}, "charge": "+2", "metals_about_the_vacant_site_in_the_perfect_film": "In3", "atoms_within_4_Å_of_the_defect_or_described_below,_by_their_numbers_in_this_cell,_xyz_in_Å": "the vacant site: 0.00 0.00 0.00; In 71: -1.30 2.09 -0.18; O 158: 1.94 -0.42 -1.80; In 43: 1.42 1.21 2.17; O 159: 0.05 2.66 1.35; O 138: 0.31 2.66 -1.46; O 146: -2.73 0.98 0.94; O 131: -2.03 -1.94 1.20; O 103: 2.59 1.63 0.42; In 57: 0.91 -2.14 -2.15; O 150: -0.45 0.66 3.13; O 118: -2.35 1.35 -1.98; O 98: 1.89 -3.04 -0.36; In 8: -2.42 -0.47 2.64; O 135: 2.41 -0.61 2.76; O 141: 0.12 -0.87 -3.72; In 70: 3.68 0.41 -0.98; In 33: 1.50 3.53 0.03; O 89: -0.91 -3.18 -2.02; In 59: -0.69 -3.35 1.88; In 46: 1.68 0.77 -3.48; In 18: -3.89 0.31 -0.79; In 67: -1.65 0.20 -3.64", "about_this_form": ["The film doesn't go back once this defect is undone, so its changes include a lasting rearrangement."], "O": "atom 98", "is": "the most changed O within 4 Å", "neighbours_(and_how_many_O_each_metal_has)": "In at 2.09 Å (6 O), In at 2.09 Å (5 O), In at 2.23 Å (5 O)", "from_the_defect_Å": 3.59, "in_the_perfect_film": "In at 2.08 Å (5 O), In at 2.15 Å (5 O), In at 2.22 Å (5 O)", "moved_from_there_Å": 0.16, "initial-state_shift_in_r²SCAN_eV": -0.28, "of_which_the_change_from_the_perfect_film_eV": -0.51, "absorption_in_the_perfect_film": {"cross-section_in_Mb_at_every_0.5_eV_from_528_eV": {"r²SCAN, whole hole": "0.00 0.00 0.00 0.00 0.03 0.09 0.23 0.47 0.73 0.96 1.07 0.90 0.68 0.64 0.65 0.63 0.64 0.66 0.67 0.59 0.53 0.54 0.51 0.45 0.41 0.39 0.36 0.34 0.36 0.41 0.42 0.38 0.36 0.35 0.37 0.39 0.38 0.37 0.35 0.35 0.35", "r²SCAN, half a hole": "0.00 0.00 0.00 0.02 0.05 0.14 0.28 0.44 0.71 1.03 1.15 0.98 0.83 0.81 0.80 0.79 0.80 0.87 0.84 0.73 0.69 0.69 0.64 0.57 0.52 0.46 0.42 0.40 0.44 0.48 0.47 0.44 0.43 0.43 0.43 0.43 0.42 0.40 0.38 0.38 0.38", "LAK, whole hole": "0.00 0.00 0.00 0.01 0.03 0.10 0.25 0.49 0.74 0.95 1.04 0.86 0.68 0.64 0.63 0.59 0.60 0.65 0.65 0.56 0.50 0.52 0.50 0.44 0.40 0.38 0.36 0.35 0.37 0.41 0.41 0.37 0.35 0.35 0.36 0.37 0.36 0.35 0.35 0.35 0.36"}, "peaks_in_eV_(and_Mb)": {"r²SCAN, whole hole": "532.9 (1.07), 536.8 (0.67), 542.8 (0.42), 545.4 (0.39)", "r²SCAN, half a hole": "532.9 (1.16), 536.6 (0.88), 542.5 (0.48)", "LAK, whole hole": "532.9 (1.04), 536.7 (0.66), 542.7 (0.42)"}, "edge_eV": {"r²SCAN, whole hole": 531.05, "r²SCAN, half a hole": 530.91, "LAK, whole hole": 531.0}, "mean_energy_eV": {"r²SCAN, whole hole": 538.06, "r²SCAN, half a hole": 538.08, "LAK, whole hole": 538.03}}, "absorption_with_the_defect": {"cross-section_in_Mb_at_every_0.5_eV_from_528_eV": {"r²SCAN, whole hole": "0.00 0.00 0.00 0.01 0.04 0.11 0.23 0.40 0.69 1.03 1.11 0.84 0.64 0.57 0.50 0.52 0.59 0.64 0.59 0.58 0.61 0.60 0.56 0.54 0.54 0.55 0.51 0.45 0.42 0.42 0.38 0.34 0.33 0.34 0.37 0.38 0.35 0.33 0.33 0.33 0.33", "r²SCAN, half a hole": "0.00 0.00 0.01 0.03 0.08 0.15 0.24 0.38 0.64 1.03 1.23 1.05 0.83 0.67 0.60 0.64 0.71 0.73 0.72 0.74 0.72 0.68 0.67 0.69 0.72 0.67 0.59 0.56 0.55 0.51 0.45 0.40 0.40 0.42 0.44 0.41 0.38 0.36 0.36 0.37 0.36", "LAK, whole hole": "0.00 0.00 0.00 0.01 0.05 0.12 0.26 0.46 0.73 1.02 1.03 0.79 0.65 0.55 0.47 0.49 0.57 0.60 0.56 0.55 0.59 0.58 0.54 0.51 0.52 0.54 0.51 0.46 0.42 0.40 0.37 0.33 0.33 0.34 0.36 0.36 0.33 0.32 0.33 0.32 0.33"}, "peaks_in_eV_(and_Mb)": {"r²SCAN, whole hole": "532.8 (1.13), 536.5 (0.64), 538.1 (0.61), 545.3 (0.39)", "r²SCAN, half a hole": "532.9 (1.23), 537.5 (0.74), 540.0 (0.72), 545.0 (0.44)", "LAK, whole hole": "532.7 (1.07), 536.4 (0.60), 538.1 (0.60), 545.2 (0.36)"}, "edge_eV": {"r²SCAN, whole hole": 531.08, "r²SCAN, half a hole": 531.06, "LAK, whole hole": 530.97}, "mean_energy_eV": {"r²SCAN, whole hole": 538.16, "r²SCAN, half a hole": 538.22, "LAK, whole hole": 538.11}}, "change_from_the_perfect_film_eV": {"edge": {"r²SCAN, whole hole": 0.04, "r²SCAN, half a hole": 0.15, "LAK, whole hole": -0.03}, "mean energy": {"r²SCAN, whole hole": 0.1, "r²SCAN, half a hole": 0.14, "LAK, whole hole": 0.08}}, "run_times": ["r²SCAN ground state, with core levels and field gradients, in VASP, 2 runs (179 to 180 atoms): 461 to 551 s each on 16 vCPUs (Intel Xeon).", "r²SCAN single point with a core hole, and its absorption at that density, in VASP, 2 runs (179 to 180 atoms): 1,394 to 1,554 s each on 16 vCPUs (AMD EPYC, Intel Xeon).", "r²SCAN single point with half a core hole, and its absorption at that density, in VASP, 2 runs (179 to 180 atoms): 1,952 to 2,196 s each on 16 vCPUs (AMD EPYC, Intel Xeon).", "LAK single point with a core hole, and its absorption at that density, in VASP, 2 runs (179 to 180 atoms): 1,735 to 2,054 s each on 16 vCPUs (Intel Xeon).", "LAK ground state, with core levels and field gradients, in VASP, 2 runs (179 to 180 atoms): 860 to 941 s each on 16 vCPUs (AMD EPYC, Intel Xeon)."]}